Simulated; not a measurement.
{"formula": "Sr2CaAg9", "space_group": "R-3m", "property": "Bader charges", "method": {"name": "r²SCAN, with Bader's analysis of the density", "program": "our DFT code", "known_error": "In our tests on over 100 crystals, our DFT code's and VASP's mean charges of an element differed by 0.01 e in the median, and by about 0.3 e at most, in perchlorates, where our DFT code's match a calculation with all the electrons."}, "notes": ["Sites are numbered by element in the order of the structure's list, and are given only where an element's atoms differ by 0.05 e or more.", "A Bader charge is not an oxidation state: in a salt it's usually smaller, and in an alloy it also counts how the atoms share the space.", "Our own script averages the atoms' charges, and gives any maximum of the density on a bond between two like atoms of a non-metal or metalloid to those atoms.", "Electrons between the atoms, as in an electride, count as an atom's unless the density has a maximum there."], "structure": {"cell": {"a": 5.722, "c": 28.262}, "sites": [["Sr", "6c", 0, 0, 0.1394], ["Ca", "3a", 0, 0, 0], ["Ag", "3b", 0, 0, 0.5], ["Ag", "6c", 0, 0, 0.3328], ["Ag", "18h", 0.1665, 0.8335, 0.2518]], "relaxed_in": "r²SCAN", "starting_structure": "a calculated one from the Alexandria database"}, "values": {"mean_charges_e": {"Sr": 1.31, "Ca": 1.45, "Ag": -0.45}, "charges_of_unlike_sites_e": {"Ag1": -0.62, "Ag2": -0.34, "Ag3": -0.46}, "mean_basin_volumes_Å3": {"Sr": 20.0, "Ca": 16.2, "Ag": 23.4}}, "ground_state": {"method": "r²SCAN", "program": "our DFT code", "energy_above_hull_meV_per_atom": 42, "magnetic_order": "none"}, "run_times": {"this_property": ["Our DFT code, r²SCAN single point with Bader charges (12 atoms, 392 k-points): 23 s on 4 vCPUs (AMD EPYC)."]}}